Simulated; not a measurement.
{"formula": "Sc3Nb", "space_group": "Pmm2", "property": "magnetic ground state among collinear orders", "method": {"name": "r²SCAN", "program": "dft", "known_error": "On metals with no moment on V to Ni or in an f shell in our tests, it told rightly whether a magnet has a net moment or is an antiferromagnet in 4 of 7, gave moments to 7 of 18 that have no magnetic order, and made weak magnets' moments several times too large. Its competing phases and elements may have used any of our builds. Put on one zero, their energies agreed within 0.13 meV per atom in nine of ten, but about one magnetic run in fifty ended in another state."}, "notes": ["The moments are spins alone, and a site's is that within a sphere whose radius is about 0.4 of its atom's shortest bond.", "A label such as Sc1 counts that element's sites, in the structure's order."], "caution": "Some of these results are doubtful; see the notes after them.", "structure": {"cell": {"a": 3.147, "b": 5.029, "c": 5.646}, "sites": [["Sc", "1a", 0, 0, 0], ["Sc", "1b", 0, 0.5, 0.3205], ["Sc", "1c", 0.5, 0, 0.5224], ["Nb", "1d", 0.5, 0.5, 0.8279]], "relaxed_in": "r²SCAN", "starting_structure": "a calculated one from the Alexandria database"}, "values": {"magnetic_order": "ferromagnetic", "kind_of_order_is_decided_in_this_method": false, "net_moment_μB_per_formula_unit": 0.66, "magnetisation_T": 0.086, "site_moments_μB": {"Sc1": 0.13, "Sc2": 0.05, "Sc3": 0.19}, "spin_polarisation_at_fermi_level_percent": -19, "list_of_orders": [{"order": "parallel spins", "energy_meV_per_magnetic_atom": 0}, {"order": "no moments", "energy_meV_per_magnetic_atom": 6.5}]}, "ground_state": {"method": "r²SCAN", "program": "dft", "energy_above_hull_meV_per_atom": 122}, "notes_on_the_results": {"notes": ["By their coarse meshes of k-points, the list's energies can be several meV off.", "The polarisation is averaged over about 0.1 eV, and is negative since it favours the minority spin.", "The magnetic order is undecided, since a rougher run with opposed spins, which are slight within the atomic spheres, ended near or below parallel spins and wasn't followed up. The values are for the lowest of the other states. DFT often gives a metal weak moments that the real one lacks, so this one's may not be real.", "No state is clearly lower than this one, of those found from 11 collinear starts. The list's distances and energies, per magnetic atom, are from rougher runs with fewer k-points, on the structure relaxed from parallel spins. With the two compared states relaxed and with the full k-points, the best other state lies 5.0 meV per magnetic atom higher. One rougher run, whose opposed spins are slight within the atomic spheres, ended 2.9 meV per magnetic atom above parallel spins, and isn't counted among the other states. So parallel spins may lead by less or not at all. The atoms that count as magnetic here are 2/3 of the Sc."]}}